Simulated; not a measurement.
{"film": "amorphous silicon oxycarbide with 9% C and no H", "guest": "Hf", "method": "Plane-wave PAW DFT in our DFT code, at Γ, in fixed periodic cells with one added atom of the guest. Many starts were proposed by a learned potential, and r²SCAN found every structure here, with a cutoff of 330 eV, coarse grids and a held total spin. Energies are single points at those structures, with a free spin and the program's search for lower electronic states, in r²SCAN, r²SCAN+rVV10 and PBEsol at 570 eV, and in HSE06 and DD-PBE0 at 510 eV. (The cutoffs are smooth, and the program's warnings quote their upper ends, 10% higher.) Another method may prefer another site, spin or path than r²SCAN's. DD-PBE0 is PBE0 with 1/ε∞ of exact exchange, here 0.39. A full shell with a wide gap was tested for a magnetic state only in r²SCAN. There is no spin–orbit coupling, and no thermal or zero-point term. A cell's highest filled and lowest empty Kohn–Sham levels are given where they lie at the guest, shifted for its images, which can put them outside the gap.", "cells": "The film is modelled by 5 periodic cells, with no surface, which were chosen from 12 for a low energy and a wide gap. Each was built from chosen groups, with no dangling bond, by Wooten, Winer and Weaire's bond switching on our own rough springs, at a chosen 2.3 g/cm³, so its chemistry is assumed, and a deposited film has more defects. The learned potential PET-MAD-S 1.6 then relaxed each, with or without a brief anneal, and kept whichever of 50 or more local disturbances lowered it, and r²SCAN+rVV10 relaxed it to zero stress. This record uses 3 of them.", "check_against_measurements": "We found no measured energy of solution or charge level to check these against. Ten ions' bonds in silica, two silicate glasses and As₂Se₃ were a mean of 3.7% from those in X-ray absorption, and mostly too long, which missed our mark of 3%. The measured ions have compensating charges nearby, which these lack, and six are in a glass of another composition.", "known_errors": "Cells scatter by a median 0.14 eV, and in 10 trials another seed's first search moved the stablest energy by a mean of 0.15 eV (each about 6% of a typical one), and at worst by 0.65 eV. In cells four times as large, 9 energies at charge +1 moved by a mean of 0.02 eV (about 1%), 16 at +2 by 0.10 eV (2%), and 10 at higher charges by 0.25 eV (5%), and at worst by 0.53 eV. About a tenth of charged sites have a potential that is centred away from the guest, and can be further off. VASP's r²SCAN, at the same structures, differed from 21 energies of solution by a mean of 0.04 eV (1.5%). A search twice as hard found a site over 0.1 eV lower for 16 of 81 charges, and ended that much higher for 3. Real films have rarer and deeper sites, and other defects, than a few small cells do, and their density may differ.", "film_alone": {"atoms_in_a_cell": {"Si": 42, "C": 10, "O": 64}, "density_g_per_cm3": 2.38, "r²SCAN_permittivity_at_Γ_as_a_median_of_three_cells": {"static": 4.67, "optical": 2.57}, "gap_at_Γ_eV": {"r²SCAN": 5.34, "r²SCAN+rVV10": 5.29, "PBEsol": 4.69, "HSE06": 6.15, "DD-PBE0": 8.11}}, "definitions": "An energy of solution is that of moving one atom from its own crystal (hcp Hf, relaxed in each semilocal method on a dense mesh), or from the vacuum, to the lowest site found in a cell. Any electrons go to or from the middle of that method's gap. A real contact sets another Fermi level, and each eV higher adds the charge × 1 eV, so a negative energy needn't mean that the metal dissolves. A charge is the whole cell's, and needn't be the guest's oxidation state. Its images are corrected by Kumagai and Oba's scheme. Charges from 0 to +3 were tried. A learned potential relaxed over 100 starts in a cell, in its voids and its bonds, and at each charge r²SCAN relaxed the lowest few and some others. In cell 1 r²SCAN also started from low sites found there for Zr. The guest replaces no atom, so a slow reaction with the film could end lower. A charge has values only if r²SCAN leaves no loose electron, hole or spin in the film in at least half of the cells, though the film's own bonds may take up or give a pair of electrons. A level under 0 or over the gap lies in a band. Two of the film's atoms count as bonded up to 0.33 Å over their covalent radii's sum, unless both are Si, Ge, B or P and they share two or more N, O or C neighbours. A bond is listed as broken or made only if their distance also changes by over 0.5 Å, and a metal's contacts with metals, Si or Ge aren't listed.", "stablest_charge_at_mid-gap": {"r²SCAN": "0", "r²SCAN+rVV10": "0", "PBEsol": "0", "HSE06": "0", "DD-PBE0": "0"}, "its_mean_energy_of_solution_eV": {"from_its_crystal": {"r²SCAN": -0.14, "r²SCAN+rVV10": -0.19, "PBEsol": 0.1}, "from_the_free_atom": {"r²SCAN": -6.51, "r²SCAN+rVV10": -6.88, "PBEsol": -6.96, "HSE06": -6.1, "DD-PBE0": -6.02}}, "references'_moments_μB": {"the_free_atom": 2.0}, "mean_charge_levels_over_the_valence_edge_eV": {"r²SCAN": {"+3/+2": 0.12, "+2/0": 2.1}, "r²SCAN+rVV10": {"+3/+2": 0.1, "+2/0": 2.12}, "PBEsol": {"+3/+2": -0.19, "+2/0": 1.87}, "HSE06": {"+3/+2": 0.67, "+2/0": 2.68}, "DD-PBE0": {"+3/+2": 1.83, "+2/+1": 3.73, "+1/0": 3.77}}, "methods_agree_on": {"the_stablest_charge": true, "the_sign_from_its_crystal": false, "the_sign_from_the_free_atom": true}, "by_charge": {"0": {"mean_from_its_crystal_eV": {"r²SCAN": -0.14, "r²SCAN+rVV10": -0.19, "PBEsol": 0.1}, "mean_from_the_free_atom_eV": {"r²SCAN": -6.51, "r²SCAN+rVV10": -6.88, "PBEsol": -6.96, "HSE06": -6.1, "DD-PBE0": -6.02}, "r²SCAN_lowest_sites": {"cell 1": {"from_its_crystal_eV": 0.24, "film's_bonds_changed": {"broken": {"Si–O": 4}, "made": {"Si–O": 1, "Si–Si": 1}}, "neighbours_Å": "O 1.93, O 1.94, O 1.98, O 2.18, O 2.88", "guest's_Bader_charge_e": 2.55, "cell's_moment_μB": 0, "highest_filled_level": {"over_the_film's_valence_edge_eV": 1.69, "share_on_the_guest": 0.13}, "lowest_empty_level": {"over_the_film's_valence_edge_eV": 4.84, "share_on_the_guest": 0.25}, "atoms_within_3.6_Å_of_the_guest_xyz": "O -0.50 -0.87 -1.64; O -0.93 -1.18 1.23; O 1.55 -0.29 1.19; O -0.28 2.10 0.51; Si -2.03 1.64 0.11; O 1.70 1.67 -1.62; Si -1.99 -0.87 -2.25; Si 1.97 -0.71 2.69; Si -1.78 -1.36 2.57; O -0.43 1.84 -2.88"}, "cell 2": {"from_its_crystal_eV": 0.16, "film's_bonds_changed": {"broken": {"Si–C": 2, "Si–O": 6}, "made": {"Si–O": 4, "Si–Si": 1}}, "neighbours_Å": "O 1.89, O 1.96, O 2.15, O 2.31, Si 2.59, O 2.74", "guest's_Bader_charge_e": 2.44, "cell's_moment_μB": 0, "lowest_empty_level": {"over_the_film's_valence_edge_eV": 3.7, "share_on_the_guest": 0.63}, "atoms_within_3.6_Å_of_the_guest_xyz": "O -1.89 -0.15 0.02; O 0.50 1.81 0.56; O 1.33 0.09 -1.68; O -0.10 -2.10 -0.95; Si 1.02 -2.35 0.37; O -0.62 2.02 -1.74; Si 0.55 2.75 -0.77; Si 2.75 1.00 -1.43; Si -3.06 -0.62 -1.04; O 3.31 0.57 0.05; Si -1.09 -2.32 -2.26; O 2.02 2.47 -1.43; Si 1.10 -0.53 -3.29; O 2.40 -2.63 -0.46"}, "cell 3": {"from_its_crystal_eV": -0.83, "film's_bonds_changed": {"broken": {"Si–O": 3}, "made": {"Si–O": 1}}, "neighbours_Å": "O 1.96, O 1.97, O 2.02, O 2.57, Si 2.75, Si 2.88", "guest's_Bader_charge_e": 2.44, "cell's_moment_μB": 0, "highest_filled_level": {"over_the_film's_valence_edge_eV": 1.88, "share_on_the_guest": 0.16}, "atoms_within_3.6_Å_of_the_guest_xyz": "O 1.71 -0.14 -0.94; O 0.46 -0.29 1.89; O -0.13 1.95 -0.53; O -0.67 0.48 -2.43; Si 0.01 -2.68 -0.65; Si -2.66 -0.19 -1.09; Si -0.28 2.02 -2.11; O -0.95 -3.23 0.62; Si 2.98 -0.73 -1.68; Si 1.24 -0.03 3.28"}}}, "+1": {"mean_from_its_crystal_eV": {"r²SCAN": 0.47, "r²SCAN+rVV10": 0.4, "PBEsol": 0.72}, "mean_from_the_free_atom_eV": {"r²SCAN": -5.89, "r²SCAN+rVV10": -6.29, "PBEsol": -6.34, "HSE06": -5.66, "DD-PBE0": -5.73}, "r²SCAN_lowest_sites": {"cell 1": {"from_its_crystal_eV": 0.61, "charge_correction_in_that_eV": 0.43, "film's_bonds_changed": {"broken": {"Si–O": 2}, "made": {"Si–Si": 1}}, "neighbours_Å": "O 1.87, O 1.89, O 2.13", "guest's_Bader_charge_e": 2.09, "cell's_moment_μB": 1.0, "guest's_Hirshfeld_moment_μB": 0.85, "highest_filled_level": {"over_the_film's_valence_edge_eV": 1.55, "share_on_the_guest": 0.76}, "lowest_empty_level": {"over_the_film's_valence_edge_eV": 3.76, "share_on_the_guest": 0.59}, "atoms_within_3.6_Å_of_the_guest_xyz": "O -1.25 -0.70 1.20; O 1.42 0.36 1.19; O -1.36 1.19 -1.14; Si -1.78 2.67 -0.35; O -0.34 3.21 0.16; Si -2.27 0.43 -2.36; Si 1.99 0.09 2.70; Si -2.13 -0.67 2.59; O -2.56 2.08 0.94; O -1.28 -0.42 -3.25; O 1.68 2.58 -1.79"}, "cell 2": {"from_its_crystal_eV": 0.98, "charge_correction_in_that_eV": 0.37, "film's_bonds_changed": {"broken": {"Si–C": 1, "Si–O": 2}}, "neighbours_Å": "O 1.91, O 1.92, O 2.24, C 2.27, O 2.43, O 2.44", "guest's_Bader_charge_e": 2.49, "cell's_moment_μB": 1.0, "guest's_Hirshfeld_moment_μB": 0.2, "highest_filled_level": {"over_the_film's_valence_edge_eV": 1.72, "share_on_the_guest": 0.15}, "lowest_empty_level": {"over_the_film's_valence_edge_eV": 3.08, "share_on_the_guest": 0.1}, "atoms_within_3.6_Å_of_the_guest_xyz": "O 1.50 -1.04 0.58; O -1.52 -1.11 0.39; O -0.07 1.49 1.66; C -0.42 0.43 -2.19; O -1.56 1.84 -0.32; O 1.48 1.74 -0.88; Si -0.46 -1.34 -2.43; Si -2.05 1.19 -1.78; Si -0.97 2.69 0.90; Si 0.78 1.75 -2.43; Si 1.96 -2.59 0.44; Si -3.12 -1.17 0.13; O 0.59 -3.33 0.03; Si 1.37 1.83 2.66"}, "cell 3": {"from_its_crystal_eV": -0.17, "charge_correction_in_that_eV": 0.28, "film's_bonds_changed": {"broken": {"Si–O": 3}, "made": {"Si–O": 1}}, "neighbours_Å": "O 1.95, O 1.95, O 1.97, O 2.55, Si 2.90, Si 3.00", "guest's_Bader_charge_e": 2.47, "cell's_moment_μB": 1.0, "guest's_Hirshfeld_moment_μB": 0.19, "highest_filled_level": {"over_the_film's_valence_edge_eV": 0.74, "share_on_the_guest": 0.14}, "lowest_empty_level": {"over_the_film's_valence_edge_eV": 2.27, "share_on_the_guest": 0.17}, "atoms_within_3.6_Å_of_the_guest_xyz": "O 1.62 -0.44 -1.00; O 0.48 -0.32 1.87; O -0.04 1.90 -0.53; O -0.66 0.43 -2.42; Si -2.65 -0.28 -1.14; Si -0.23 1.96 -2.13; Si 0.06 -2.91 -0.70; O -0.92 -3.17 0.59; Si 1.27 -0.07 3.27; Si 3.00 -0.84 -1.70"}}}, "+2": {"mean_from_its_crystal_eV": {"r²SCAN": 0.99, "r²SCAN+rVV10": 0.85, "PBEsol": 1.06}, "mean_from_the_free_atom_eV": {"r²SCAN": -5.37, "r²SCAN+rVV10": -5.84, "PBEsol": -6.0, "HSE06": -5.31, "DD-PBE0": -5.41}, "r²SCAN_lowest_sites": {"cell 1": {"from_its_crystal_eV": 1.19, "charge_correction_in_that_eV": 1.31, "film's_bonds_changed": {"broken": {"Si–C": 1, "Si–O": 2}, "made": {"Si–O": 1}}, "neighbours_Å": "O 1.89, O 1.90, O 2.35, C 2.37, O 2.52, O 2.53", "guest's_Bader_charge_e": 2.6, "cell's_moment_μB": 0, "highest_filled_level": {"over_the_film's_valence_edge_eV": -0.49, "share_on_the_guest": 0.02}, "lowest_empty_level": {"over_the_film's_valence_edge_eV": 3.12, "share_on_the_guest": 0.35}, "atoms_within_3.6_Å_of_the_guest_xyz": "O -0.49 -0.66 -1.71; O -1.62 0.74 0.65; O 2.11 0.44 0.94; C 0.65 2.21 -0.57; O -0.79 -1.86 1.51; O 1.35 -2.10 0.45; Si 1.83 2.10 0.82; Si 0.62 -2.56 1.86; O 1.93 0.78 -2.47; Si -1.54 -0.34 -2.98; Si -2.57 2.03 1.00; O -2.74 0.47 -2.17; O 1.11 2.57 2.18; Si 1.61 2.38 -2.14"}, "cell 2": {"from_its_crystal_eV": 1.39, "charge_correction_in_that_eV": 1.3, "film's_bonds_changed": {"broken": {"Si–C": 1, "Si–O": 2}}, "neighbours_Å": "O 1.88, O 1.94, O 2.14, C 2.29, O 2.37, O 2.38", "guest's_Bader_charge_e": 2.59, "cell's_moment_μB": 0, "lowest_empty_level": {"over_the_film's_valence_edge_eV": 2.26, "share_on_the_guest": 0.06}, "atoms_within_3.6_Å_of_the_guest_xyz": "O 1.44 -1.14 0.41; O -1.43 -1.32 -0.01; O -0.14 1.43 1.59; C -0.41 0.29 -2.23; O 1.44 1.63 -0.94; O -1.58 1.73 -0.41; Si -1.04 2.63 0.80; Si -2.09 1.07 -1.88; Si 0.78 1.63 -2.50; Si -0.53 -1.39 -2.74; Si 1.92 -2.70 0.34; Si -3.08 -1.30 -0.02; O 0.53 -3.43 -0.05; Si 1.31 1.85 2.64"}, "cell 3": {"from_its_crystal_eV": 0.38, "charge_correction_in_that_eV": 1.34, "film's_bonds_changed": {"broken": {"Si–O": 4}, "made": {"Si–O": 1}}, "neighbours_Å": "O 1.90, O 1.98, O 2.09, O 2.29, O 2.31, O 2.41", "guest's_Bader_charge_e": 2.74, "cell's_moment_μB": 0, "lowest_empty_level": {"over_the_film's_valence_edge_eV": 2.55, "share_on_the_guest": 0.21}, "atoms_within_3.6_Å_of_the_guest_xyz": "O -0.64 -1.20 1.33; O -1.20 1.57 0.11; O 0.67 -1.63 -1.12; O -1.85 -0.73 -1.14; O -0.03 0.53 -2.25; O 2.08 -0.21 1.20; Si -1.63 0.18 -2.54; Si -0.91 -2.81 1.31; Si 1.06 1.66 -2.77; Si -2.21 2.47 -0.83; O 1.00 1.36 2.99; O 0.87 2.85 -1.71; Si 1.88 -0.01 2.88; O 2.47 1.01 -2.31; Si -2.90 -1.98 -0.74"}}}, "+3": {"mean_from_its_crystal_eV": {"r²SCAN": 3.54, "r²SCAN+rVV10": 3.39, "PBEsol": 3.6}, "mean_from_the_free_atom_eV": {"r²SCAN": -2.82, "r²SCAN+rVV10": -3.29, "PBEsol": -3.46, "HSE06": -2.91, "DD-PBE0": -3.18}, "r²SCAN_lowest_sites": {"cell 1": {"from_its_crystal_eV": 3.8, "charge_correction_in_that_eV": 3.16, "film's_bonds_changed": "none", "neighbours_Å": "O 2.23, O 2.23, O 2.23, O 2.28, O 2.37, O 2.40", "guest's_Bader_charge_e": 2.28, "cell's_moment_μB": 1.0, "guest's_Hirshfeld_moment_μB": 0.81, "highest_filled_level": {"over_the_film's_valence_edge_eV": -0.1, "share_on_the_guest": 0.73}, "lowest_empty_level": {"over_the_film's_valence_edge_eV": 1.44, "share_on_the_guest": 0.68}, "atoms_within_3.6_Å_of_the_guest_xyz": "O 0.75 2.01 -0.59; O 0.90 -2.01 0.35; O -1.99 -0.91 0.43; O -1.29 0.40 -1.84; O 1.83 -0.17 1.50; O 1.92 0.04 -1.45; Si 1.56 1.56 -1.99; O -2.75 1.43 -0.01; O -1.13 -2.70 -1.15; Si 2.41 -1.72 1.12; Si 0.40 -3.07 -0.89; Si -2.16 -2.55 0.07; Si -2.58 1.60 -1.61; Si -3.37 0.08 0.68; Si -0.75 0.26 -3.48"}, "cell 2": {"from_its_crystal_eV": 3.73, "charge_correction_in_that_eV": 2.54, "film's_bonds_changed": {"broken": {"Si–O": 2}, "made": {"Si–O": 1}}, "neighbours_Å": "O 1.90, O 2.19, O 2.23, O 2.31, O 2.32", "guest's_Bader_charge_e": 2.15, "cell's_moment_μB": 1.0, "guest's_Hirshfeld_moment_μB": 0.83, "highest_filled_level": {"over_the_film's_valence_edge_eV": 0.36, "share_on_the_guest": 0.77}, "atoms_within_3.6_Å_of_the_guest_xyz": "O 0.16 1.85 -0.41; O -0.86 -1.60 -1.22; O -2.12 0.37 -0.61; O 1.63 -0.74 -1.46; O 2.21 0.47 0.50; Si 2.64 0.54 -1.11; Si 0.58 2.18 -1.96; Si -2.29 -0.89 -1.72; O -0.25 1.15 -2.87; O 2.11 -1.94 1.60; O 0.42 -3.35 0.20; Si 2.89 -0.51 1.68; O 2.17 1.83 -1.90; Si -0.23 -3.21 -1.28; Si -2.97 1.83 -0.82"}, "cell 3": {"from_its_crystal_eV": 3.07, "charge_correction_in_that_eV": 3.13, "film's_bonds_changed": {"broken": {"Si–O": 1}, "made": {"Si–O": 1}}, "neighbours_Å": "O 1.97, O 2.16, O 2.18, O 2.20, O 3.01", "guest's_Bader_charge_e": 2.24, "cell's_moment_μB": 1.0, "guest's_Hirshfeld_moment_μB": 0.82, "highest_filled_level": {"over_the_film's_valence_edge_eV": -0.37, "share_on_the_guest": 0.74}, "lowest_empty_level": {"over_the_film's_valence_edge_eV": 1.46, "share_on_the_guest": 0.69}, "atoms_within_3.6_Å_of_the_guest_xyz": "O 1.48 0.05 -1.30; O -0.74 -0.21 2.02; O -0.12 2.14 -0.40; O -2.05 0.77 -0.24; O -1.08 -2.58 1.12; Si -1.81 2.32 -0.81; Si -1.76 -1.58 2.30; Si 1.27 3.09 -0.32; O -2.93 -1.45 -0.90; Si -3.41 -0.26 0.07; Si 2.81 0.72 -1.93; Si -0.69 0.85 3.42"}}}}, "doubts": ["Some of these results are doubtful; see the notes after them."], "notes_on_the_results": {"doubts": ["No lower charge than the stablest was tried.", "At charge 0, the cells' sites rank quite differently in DD-PBE0 than in r²SCAN, so the mean there is probably too high, and its levels unsure.", "At charge +1 in cell 3, the program questions the state or energy in r²SCAN, r²SCAN+rVV10 and PBEsol (unconfirmed_state)."]}, "run_times": ["the guest's starting places, by geometry alone, 3 runs: 9 to 10 s each on 4 vCPUs (AMD EPYC 9755).", "relaxations with a learned potential, and not DFT, 24 runs (117 atoms): 5 to 26 s each on one shared H100.", "relaxations at each charge, in r²SCAN at the searches' cutoff, in our DFT code, 3 runs (117 atoms): 146 to 183 s each on one H100.", "relaxations at each charge, in r²SCAN at the searches' cutoff, in our DFT code, 5 runs (117 atoms): 110 to 752 s each on 4 vCPUs (AMD EPYC 9755).", "relaxations of the film with the guest taken out, in r²SCAN at the searches' cutoff, in our DFT code, 4 runs (116 atoms): 392 to 616 s each on 4 vCPUs (AMD EPYC 9755).", "single points in r²SCAN, then r²SCAN+rVV10, then PBEsol, with the search for lower states, in our DFT code, 15 runs (116 to 117 atoms): 46 to 496 s each on 8 vCPUs (AMD EPYC, AMD EPYC 9755).", "single points in HSE06, then DD-PBE0, with the search for lower states, in our DFT code, 3 runs (116 atoms): 15 to 24 s each on one H200.", "single points in r²SCAN, with the search for lower states, in our DFT code, 3 runs (116 atoms): 66 to 271 s each on 8 vCPUs (AMD EPYC 9755).", "single points in HSE06, then DD-PBE0, with the search for lower states, in our DFT code, 12 runs (117 atoms): 31 to 46 s each on one H100.", "the free atom in r²SCAN, in our DFT code (1 atoms): 132 s on 8 vCPUs (AMD EPYC).", "the free atom in r²SCAN+rVV10, in our DFT code (1 atoms): 177 s on 8 vCPUs (AMD EPYC).", "the free atom in PBEsol, in our DFT code (1 atoms): 54 s on 8 vCPUs (AMD EPYC).", "the free atom in HSE06, in our DFT code (1 atoms): 108 s on 8 vCPUs (AMD EPYC).", "the free atom in DD-PBE0, in our DFT code (1 atoms): 253 s on 8 vCPUs (AMD EPYC).", "the guest's own crystal, relaxed in r²SCAN, in our DFT code (2 atoms): 23 s on 8 vCPUs (AMD EPYC).", "the guest's own crystal, relaxed in r²SCAN+rVV10, in our DFT code (2 atoms): 26 s on 8 vCPUs (AMD EPYC).", "the guest's own crystal, relaxed in PBEsol, in our DFT code (2 atoms): 13 s on 8 vCPUs (AMD EPYC)."]}